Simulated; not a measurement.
{"formula": "InAl3Sb4", "space_group": "P-43m", "property": "band gap under pressure", "method": {"name": "r²SCAN+rVV10, from cells of slightly less and more volume with the shape and atoms relaxed, at 0 K", "program": "dft", "known_error": "In our tests of r²SCAN on nine mostly stiff crystals without moments, the gap's dE/d ln V was on average 1.0 eV from the measured one and its dE/dP 7 meV per GPa, though a soft crystal's error per GPa can be many times that."}, "notes": ["The slopes leave out spin–orbit coupling, which can change them.", "The remaining notes are on the crystal's structure and ground state.", "Without spin–orbit coupling, a narrow gap in r²SCAN+rVV10 of a compound of Sb, Te, Hg or Tl can be too wide as well as too narrow.", "With spin–orbit coupling a gap in r²SCAN+rVV10 is usually too narrow, so it needn't be nearer the real one than the gap without."], "caution": "Some of these results are doubtful; see the notes after them.", "structure": {"cell": {"a": 6.245}, "sites": [["In", "1a", 0, 0, 0], ["Al", "3c", 0, 0.5, 0.5], ["Sb", "4e", 0.2582, 0.2582, 0.2582]], "relaxed_in": "r²SCAN+rVV10", "starting_structure": "an ordered model of a disordered alloy, made by putting other elements into a structure from the Materials Project or the Crystallography Open Database and relaxing it with the learned potential PET-OMat"}, "values": {"gap_slope_with_pressure_meV_per_GPa": null, "gap_slope_with_log_volume_eV": null, "least_direct_gap_slope_with_log_volume_eV": 0.6, "hydrostatic_bulk_modulus_GPa": 54.4}, "ground_state": {"method": "r²SCAN+rVV10", "program": "dft", "energy_above_hull_meV_per_atom": 6, "band_gap_eV": 1.18, "band_gap_with_spin_orbit_eV": 0.97, "magnetic_order": "none"}, "notes_on_the_results": {"notes": ["With 2% less and more volume (steps of 0.02 in ln V), and the shape and atoms relaxed, the pressure changes by +1.14 and −1.04 GPa, which is a bulk modulus of 54.4 GPa.", "The r²SCAN+rVV10 gap changes by −12 meV when squeezed and by −22 meV when stretched. Those make no single slope, as the bottom of the conduction bands moves to another k-point when stretched. The squeezed side alone gives a dE/d ln V of 0.61 eV and the stretched side −1.09, and neither counts as a result.", "The least direct gap changes by −12 meV when squeezed and by +12 meV when stretched, so its dE/d ln V is 0.60 eV and its dE/dP is −11.1 meV per GPa.", "A slope of under 1 eV in the volume is within the method's error, so even its sign is unsure."]}, "run_times": {"this_property": ["r²SCAN+rVV10 relaxation in a fixed cell, 3 runs (8 atoms, 256 k-points): from 4 s (1 step) to 9 s (3 steps) on 16 vCPUs (AMD EPYC), summing to 20 s.", "r²SCAN+rVV10 single point with band energies, 3 runs (8 atoms, 54 k-points, bands at 26 k-points): 7 to 8 s each on 4 vCPUs (AMD EPYC), summing to 23 s.", "Together these used 6.9 vCPU-minutes."]}}